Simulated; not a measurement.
{"material": "amorphous SiO₂/largely crystalline HfO₂ with an oxide layer of 75% Ga and 25% Eu", "family": "dipole layers between amorphous silica and largely crystalline hafnia", "design": {"dopant": "Eu", "codopant": "Ga", "share": 75}, "added_cations_1e14_per_cm2": {"Eu": 1.81, "Ga": 5.44}, "method": "Learned potentials made this structure. NEP89 quenched the two films, and PET-MAD relaxed them, and then, with every mass set to 25 u, melted the middle of the stack at 5000 K, held it at 3200 K for 4.5 ps, cooled it to 1400 K in 9 ps and then to 100 K, and relaxed it. r²SCAN in VASP at 420 eV (PAW, Γ point, dipole correction) then relaxed it for up to 12 steps, towards 0.12 eV/Å. Atoms tagged 0 stayed where the potentials put them, and those tagged 2 moved as one body. A threshold shift is the vacuum step of a blank, which is the same stack with a layer of HfO₂, less this stack's. The learned potential is poor for open 4f shells, so it melted Y in place of Eu, and only the DFT relaxation tells the two apart. There Eu is trivalent, with its 4f electrons held in the core, so their levels are left out of the gap. Our DFT code has no PAW file of Eu, Gd or Yb with 4f in the core, so VASP calculated these cells. The undoped ones are our DFT code's.", "check_against_measurements": "This method missed its check: for six elements, differences between mean shifts were 0.32 V off, where 0.25 was allowed and predicting no change gives 0.44. That supports a large change's direction, and not its size. The other quantities are unchecked. No measured shift was compared for Eu. No measured shift was compared for Ga.", "limits": "There is no silicon channel, gate metal or fixed charge, and the layer was put at the interface by hand. The potentials have no explicit long-range electrostatics. PET-MAD's energies favour large dipoles more than r²SCAN's do, so it probably exaggerates differences between layers. The slab's free faces can set its gap. The melt's height is fixed by an assumed volume for each oxide, which the added thickness mostly repeats.", "note": "This is one small glass. Its step scatters from glass to glass by 0.6 to 1.2 V, depending on the layer, so only the mean of many is a prediction. A state's shares are of its weight inside VASP's PAW spheres, and another division would give other shares.", "zero_of_the_shifts": "The blank only adds HfO₂ to HfO₂, which should shift nothing, yet its vacuum step lies 0.26 ± 0.05 V from that of the stack with no layer, for an unknown cause. So the zero of these shifts is unsure by about that much, and those from the blank were mostly more negative than the measured ones. This layer's mean shift is negative from the blank and positive from the stack with no layer, so the calculation doesn't show which way it moves a threshold.", "threshold_shift_of_all_cells_V": {"mean": -0.096, "standard_error": 0.076, "cells": 128, "mean_from_the_stack_with_no_layer": 0.169}, "r2SCAN": {"vacuum_step_hafnia_less_silica_eV": -1.808, "slab_gap_eV": 3.768, "highest_filled_state_shares": {"O": 0.96, "Si": 0.01, "Hf": 0.0, "Eu": 0.01, "Ga": 0.03}, "lowest_empty_state_shares": {"O": 0.14, "Si": 0.0, "Hf": 0.86, "Eu": 0.0, "Ga": 0.0}, "threshold_shift_V": 0.131, "largest_force_left_eV_per_angstrom": 0.069, "dopants": {"Eu": {"effective_coordination_number": 4.93, "oxygen_bond_angstrom": 2.298, "share_of_its_oxygens_on_Si": 0.42, "share_of_its_oxygens_on_Hf": 0.67}, "Ga": {"effective_coordination_number": 4.16, "oxygen_bond_angstrom": 1.876, "share_of_its_oxygens_on_Si": 0.35, "share_of_its_oxygens_on_Hf": 0.69}}, "Si_O_Si_bridges": 42, "oxygens_on_one_Si": 11, "O_O_bonds": 0}, "structure_from_the_learned_potentials": {"cell_angstrom": [10.5, 10.5, 29.0], "elements": "O O O O Si O O Si Si Si O O Si O O O O Si Si O O O O O Si Si O Si O O O O O Si Si Si O Si Si Si Si O O O O O O Si O O O O O O O O O O Si Si Si O O Si O O Si O O O Si O O O Hf O O Hf O O O Hf O O Hf O Hf Hf O O O O Hf Hf Hf O O O Hf Hf O O O O O O O Hf Hf Hf Hf O O Hf Hf O O O O Hf O O Hf Hf O Hf O Hf O O O Hf O O O O O O Hf O O O O O O O Eu Ga O Ga O Ga O O O O Ga O O O Eu Ga O Ga", "tags": "01001011111001110110111010011010100000000111001001101010000100000110111021211212122221222112111221122222221111111222111112112112121212122222121111111111111111111111", "positions_angstrom": [[6.782, 2.084, 7.673], [9.004, 8.54, 11.09], [2.41, 1.189, 8.47], [6.141, 0.869, 5.433], [1.515, 6.306, 12.233], [6.708, 7.78, 6.701], [4.532, 7.595, 12.135], [10.417, 0.981, 11.643], [10.115, 5.389, 9.983], [6.113, 8.289, 11.799], [2.936, 5.519, 12.016], [4.824, 8.987, 5.554], [7.979, 6.825, 7.119], [5.211, 1.871, 12.421], [4.672, 6.166, 10.073], [8.672, 6.055, 10.383], [10.348, 5.186, 8.355], [2.38, 0.449, 9.927], [8.214, 7.57, 10.044], [9.706, 1.882, 8.075], [1.337, 1.222, 10.896], [5.762, 9.826, 11.978], [10.013, 3.984, 10.768], [5.014, 4.557, 7.87], [5.195, 0.686, 11.323], [10.426, 5.354, 6.739], [1.465, 5.712, 6.288], [8.934, 3.472, 11.902], [2.065, 9.394, 9.542], [2.702, 5.34, 8.565], [0.749, 6.304, 10.788], [10.083, 3.88, 6.183], [7.498, 3.253, 11.248], [9.359, 0.531, 8.91], [7.016, 2.098, 6.06], [4.957, 0.007, 6.161], [5.346, 5.989, 5.611], [6.513, 0.741, 8.53], [1.21, 9.049, 8.193], [5.143, 7.518, 6.221], [9.977, 2.309, 6.529], [6.638, 7.952, 10.3], [0.05, 10.087, 12.454], [8.716, 4.464, 13.22], [9.336, 6.486, 6.244], [7.905, 10.429, 8.548], [3.732, 0.373, 10.763], [2.366, 6.455, 7.438], [0.948, 1.643, 6.194], [3.991, 9.298, 14.318], [6.077, 1.109, 10.031], [7.331, 5.355, 7.309], [9.432, 7.957, 13.83], [8.602, 1.874, 5.72], [4.357, 3.689, 10.246], [1.222, 7.476, 7.983], [6.362, 3.542, 5.66], [3.753, 7.246, 7.084], [2.174, 0.802, 6.874], [3.497, 7.984, 13.497], [5.979, 4.816, 6.59], [10.334, 9.829, 8.469], [5.356, 10.391, 7.759], [4.13, 4.898, 9.186], [1.809, 9.721, 6.846], [2.062, 7.794, 12.798], [4.433, 5.928, 11.652], [3.577, 0.885, 6.054], [9.321, 0.833, 10.462], [5.498, 5.04, 12.483], [9.255, 9.086, 12.636], [8.545, 7.534, 8.439], [7.668, 5.538, 21.74], [0.521, 6.863, 17.938], [2.416, 6.658, 22.037], [9.383, 4.17, 19.489], [2.426, 1.716, 19.732], [9.418, 1.406, 22.038], [9.171, 9.352, 19.291], [7.666, 8.065, 21.548], [0.502, 1.878, 17.754], [4.166, 4.074, 23.137], [4.158, 2.817, 21.554], [5.916, 8.03, 23.5], [2.416, 1.409, 22.038], [2.306, 4.261, 19.679], [5.918, 6.656, 22.032], [4.165, 9.323, 23.135], [2.419, 5.224, 23.567], [5.784, 5.446, 15.906], [9.212, 5.492, 15.783], [0.663, 8.064, 21.551], [7.661, 8.062, 19.476], [0.466, 8.188, 19.415], [2.258, 5.654, 18.205], [5.919, 5.222, 23.561], [0.664, 2.815, 21.556], [4.701, 2.015, 17.705], [9.523, 0.416, 18.018], [5.917, 1.407, 22.037], [9.417, 2.779, 23.509], [2.414, 8.031, 23.506], [5.916, 10.471, 23.564], [2.417, 10.473, 23.565], [4.166, 0.292, 21.745], [7.666, 2.814, 21.553], [5.894, 6.857, 19.861], [4.234, 3.093, 19.4], [7.666, 2.908, 19.383], [0.585, 3.048, 19.453], [4.351, 8.311, 19.406], [0.804, 5.605, 13.438], [0.927, 9.863, 18.436], [0.666, 9.32, 23.136], [7.667, 9.319, 23.134], [9.417, 10.469, 23.565], [0.7, 4.324, 17.729], [2.468, 7.244, 19.689], [7.703, 6.815, 17.905], [9.327, 5.488, 17.824], [9.395, 6.873, 19.929], [7.667, 0.29, 21.747], [1.71, 3.106, 16.247], [5.145, 8.346, 15.896], [9.416, 8.028, 23.503], [6.038, 5.492, 18.039], [3.712, 9.976, 18.696], [7.668, 4.073, 23.133], [5.849, 1.63, 19.95], [9.416, 5.222, 23.563], [9.112, 9.98, 16.393], [0.667, 4.071, 23.14], [4.553, 7.381, 17.586], [5.916, 2.782, 23.505], [5.996, 4.14, 19.637], [0.667, 0.288, 21.746], [0.669, 5.537, 21.747], [2.415, 2.781, 23.51], [9.419, 6.656, 22.034], [4.158, 8.067, 21.551], [9.479, 1.644, 19.908], [4.166, 5.54, 21.746], [6.994, 8.02, 15.461], [2.512, 1.157, 16.421], [2.392, 5.206, 16.235], [7.623, 4.232, 17.744], [7.447, 6.063, 14.327], [4.037, 5.081, 15.402], [5.48, 10.196, 16.521], [8.421, 9.153, 14.976], [8.119, 10.018, 13.369], [5.826, 0.552, 18.29], [9.787, 2.198, 12.505], [6.937, 7.469, 12.842], [0.404, 3.118, 14.939], [6.173, 9.378, 19.144], [5.723, 3.415, 11.514], [4.138, 4.739, 18.083], [3.601, 3.291, 15.141], [7.63, 1.308, 18.074], [4.387, 1.3, 15.457], [10.154, 4.669, 14.41], [3.992, 6.878, 14.605], [2.313, 0.557, 18.208]]}, "structure_after_r2SCAN": {"cell_angstrom": [10.5, 10.5, 29.0], "elements": "O O O O Si O O Si Si Si O O Si O O O O Si Si O O O O O Si Si O Si O O O O O Si Si Si O Si Si Si Si O O O O O O Si O O O O O O O O O O Si Si Si O O Si O O Si O O O Si O O O Hf O O Hf O O O Hf O O Hf O Hf Hf O O O O Hf Hf Hf O O O Hf Hf O O O O O O O Hf Hf Hf Hf O O Hf Hf O O O O Hf O O Hf Hf O Hf O Hf O O O Hf O O O O O O Hf O O O O O O O Eu Ga O Ga O Ga O O O O Ga O O O Eu Ga O Ga", "tags": "01001011111001110110111010011010100000000111001001101010000100000110111021211212122221222112111221122222221111111222111112112112121212122222121111111111111111111111", "positions_angstrom": [[6.782, 2.084, 7.673], [9.072, 8.525, 11.001], [2.41, 1.189, 8.47], [6.141, 0.869, 5.433], [1.511, 6.337, 12.124], [6.708, 7.78, 6.701], [4.534, 7.633, 12.025], [10.423, 0.972, 11.629], [10.059, 5.37, 9.958], [6.113, 8.326, 11.712], [2.941, 5.575, 11.887], [4.824, 8.987, 5.554], [7.979, 6.825, 7.119], [5.177, 1.854, 12.441], [4.762, 6.149, 10.03], [8.61, 6.035, 10.365], [10.348, 5.186, 8.355], [2.37, 0.455, 9.923], [8.206, 7.571, 10.02], [9.706, 1.882, 8.075], [1.33, 1.249, 10.874], [5.743, 9.847, 11.976], [9.956, 3.94, 10.691], [5.014, 4.557, 7.87], [5.181, 0.687, 11.302], [10.426, 5.354, 6.739], [1.465, 5.712, 6.288], [8.91, 3.42, 11.841], [2.069, 9.396, 9.544], [2.702, 5.34, 8.565], [0.698, 6.296, 10.719], [10.083, 3.88, 6.183], [7.451, 3.19, 11.239], [9.359, 0.531, 8.91], [7.016, 2.098, 6.06], [4.957, 0.007, 6.161], [5.346, 5.989, 5.611], [6.513, 0.741, 8.53], [1.21, 9.049, 8.193], [5.143, 7.518, 6.221], [9.977, 2.309, 6.529], [6.646, 8.05, 10.208], [0.093, 10.069, 12.411], [8.746, 4.448, 13.114], [9.336, 6.486, 6.244], [7.905, 10.429, 8.548], [3.711, 0.393, 10.778], [2.366, 6.455, 7.438], [0.948, 1.643, 6.194], [3.936, 9.377, 14.129], [6.056, 1.125, 10.024], [7.331, 5.355, 7.309], [9.423, 7.929, 13.717], [8.602, 1.874, 5.72], [4.321, 3.677, 10.242], [1.222, 7.476, 7.983], [6.362, 3.542, 5.66], [3.753, 7.246, 7.084], [2.174, 0.802, 6.874], [3.47, 8.035, 13.352], [5.979, 4.816, 6.59], [10.334, 9.829, 8.469], [5.356, 10.391, 7.759], [4.13, 4.898, 9.186], [1.809, 9.721, 6.846], [2.045, 7.839, 12.648], [4.456, 5.964, 11.602], [3.577, 0.885, 6.054], [9.316, 0.817, 10.461], [5.462, 5.044, 12.48], [9.293, 9.068, 12.537], [8.545, 7.534, 8.439], [7.765, 5.478, 21.386], [0.625, 6.819, 17.642], [2.514, 6.597, 21.683], [9.482, 4.1, 19.225], [2.528, 1.635, 19.403], [9.516, 1.345, 21.684], [9.279, 9.298, 19.0], [7.763, 8.004, 21.194], [0.626, 1.815, 17.444], [4.264, 4.013, 22.783], [4.255, 2.757, 21.2], [6.014, 7.97, 23.146], [2.513, 1.348, 21.684], [2.38, 4.19, 19.384], [6.016, 6.596, 21.678], [4.263, 9.262, 22.781], [2.516, 5.163, 23.212], [5.833, 5.305, 15.671], [9.297, 5.491, 15.624], [0.761, 8.003, 21.196], [7.742, 8.042, 19.131], [0.562, 8.151, 19.082], [2.334, 5.6, 17.93], [6.017, 5.162, 23.206], [0.762, 2.754, 21.202], [4.741, 2.026, 17.42], [9.641, 0.376, 17.756], [6.015, 1.346, 21.682], [9.515, 2.718, 23.154], [2.511, 7.97, 23.152], [6.014, 10.41, 23.209], [2.515, 10.412, 23.21], [4.263, 0.231, 21.39], [7.763, 2.754, 21.198], [5.994, 6.833, 19.546], [4.309, 3.064, 19.087], [7.754, 2.873, 19.06], [0.686, 2.984, 19.131], [4.444, 8.273, 19.084], [0.846, 5.644, 13.35], [1.026, 9.817, 18.127], [0.764, 9.259, 22.781], [7.765, 9.258, 22.779], [9.515, 10.408, 23.211], [0.778, 4.274, 17.454], [2.566, 7.195, 19.38], [7.775, 6.771, 17.605], [9.424, 5.466, 17.635], [9.478, 6.813, 19.576], [7.765, 0.229, 21.392], [1.818, 3.068, 15.964], [5.104, 8.449, 15.723], [9.513, 7.967, 23.149], [6.122, 5.442, 17.761], [3.775, 9.847, 18.225], [7.766, 4.012, 22.779], [5.953, 1.574, 19.617], [9.513, 5.161, 23.208], [9.157, 9.908, 16.19], [0.765, 4.01, 22.785], [4.653, 7.315, 17.31], [6.013, 2.721, 23.15], [6.091, 4.086, 19.331], [0.765, 0.227, 21.391], [0.766, 5.476, 21.392], [2.513, 2.721, 23.156], [9.516, 6.595, 21.679], [4.256, 8.006, 21.196], [9.585, 1.578, 19.582], [4.263, 5.48, 21.391], [6.915, 8.031, 15.297], [2.604, 1.136, 16.041], [2.469, 5.168, 15.979], [7.729, 4.205, 17.475], [7.48, 6.025, 14.211], [4.092, 5.067, 15.109], [5.61, 10.306, 16.147], [8.362, 9.127, 14.816], [8.128, 10.014, 13.2], [5.933, 0.574, 17.915], [9.766, 2.174, 12.476], [6.957, 7.456, 12.684], [0.473, 3.075, 14.709], [6.255, 9.34, 18.757], [5.685, 3.418, 11.492], [4.213, 4.742, 17.854], [3.618, 3.302, 14.78], [7.754, 1.286, 17.764], [4.455, 1.272, 14.88], [10.213, 4.647, 14.275], [4.006, 6.945, 14.458], [2.417, 0.523, 17.821]]}, "run_times": ["melt and quench of 2 cells with the learned potential PET-MAD, 64 runs (164 atoms): 3,142 to 5,667 s each on 4 vCPUs (AMD EPYC).", "r²SCAN relaxation in VASP, 128 runs (164 atoms): 1,102 to 7,473 s each on 16 vCPUs (AMD EPYC, Intel Xeon).", "HSE06 single point in VASP, 4 runs (164 atoms): 1,458 to 1,995 s each on 16 vCPUs (AMD EPYC, Intel Xeon)."]}